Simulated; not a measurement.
{"formula": "Rb3Mn2F7", "space_group": "I4/mmm", "property": "magnetic ordering temperature, exchange couplings and magnons", "method": {"name": "r²SCAN+U (U = 1.7 eV on Mn) fit to collinear orders' energies, with a classical Monte Carlo", "program": "The DFT code and UppASD 6.0.2", "known_error": "On oxides and fluorides with a U it was mostly too low, and came within a quarter of the measured ordering temperature for 7 of 9 in our first test but only 1 of 11 in a second, where it gave 0.1 to 2 times the measured one, and it was far too high for a ferromagnetic iodide."}, "notes": ["The couplings are from the energies of collinear orders, with the relaxed crystal held. 13 runs were made, in cells of up to 24 atoms. The k-meshes have 20 to 49 points.", "The Curie–Weiss temperature is much rougher than an ordering temperature, and can have the wrong sign where couplings compete.", "A coupling's neighbours are the number of such pairs that an atom of its first site has, on average.", "With the same couplings, quantum spins S would have mean-field and Curie–Weiss temperatures (S + 1)/S times as large as these classical ones.", "With a U the couplings and magnons may still be too strong. Classical spins order too low, which can hide that in the temperature.", "The remaining notes are on the crystal's structure and ground state.", "In our tests on five chlorides and bromides, the gap in r²SCAN with a U was up to 1.5 eV too narrow. We have tested no fluoride, whose gap may be several eV too narrow.", "r²SCAN+U can choose the wrong magnetic order, or give one to a crystal that really has none."], "caution": "Some of these results are doubtful; see the notes after them.", "structure": {"cell": {"a": 4.242, "c": 22.304}, "sites": [["Rb", "2a", 0, 0, 0], ["Rb", "4e", 0, 0, 0.1853], ["Mn", "4e", 0, 0, 0.4043], ["F", "2b", 0, 0, 0.5], ["F", "4e", 0, 0, 0.3101], ["F", "8g", 0, 0.5, 0.0947]], "relaxed_in": "r²SCAN+U (U = 1.7 eV on Mn)", "starting_structure": "a calculated one, made by putting other elements into a structure from the Materials Project or the Crystallography Open Database and relaxing it with the learned potential PET-OMat"}, "values": {"neel_temperature_K": 48, "mean_field_temperature_K": 91, "curie_weiss_temperature_K": -97, "model_keeps_the_order": true, "magnon_bandwidth_meV": 9.4, "fastest_magnon_speed_km_per_s": 3.9, "mean_spins_with_what_they_induce_μB": {"Mn": 5.0}, "chief_couplings": [{"pair": "Mn–Mn", "distance_Å": 4.24, "neighbours": 4, "spins": "opposed", "J_meV": -5.02}, {"pair": "Mn–Mn", "distance_Å": 4.27, "neighbours": 1, "spins": "opposed", "J_meV": -4.28}, {"pair": "Mn–Mn", "distance_Å": 6.0, "neighbours": 4, "spins": "parallel", "J_meV": -0.09}, {"pair": "Mn–Mn", "distance_Å": 6.02, "neighbours": 4, "spins": "parallel", "J_meV": -0.1}]}, "ground_state": {"method": "r²SCAN+U", "program": "dft", "energy_above_hull_meV_per_atom": 0, "magnetic_order": "antiferromagnetic"}, "notes_on_the_results": {"notes": ["They are fitted to E = −Σ J e·e over pairs of unit vectors, so a positive J favours parallel spins. There are 6 couplings, out to 7.5 Å, which take in those of longer bonds. Of the couplings, 2 are too small to tell from none, and taken as none. The fit misses the energies by 0.02 meV per spin, where those energies span 24 meV per spin.", "All of one atom's couplings add up to: Mn +23.6 meV. In such a sum each counts as positive where it favours this order. In the model, parallel spins lie 24 meV per spin above this order, with the structure held.", "In the model this order is stable against every small turn, so no spiral, canting or other order lies lower.", "In one direction its order has next to no stiffness, since its layers or chains are hardly coupled or since couplings cancel, and a lone layer or chain of such spins never quite orders. So the Monte Carlo's figure is only an estimate: the temperature at which the order spreads across the finite sample that was simulated, or across one of its layers. Whether and where the real crystal orders would depend on its anisotropy and on quantum fluctuations, which are left out.", "The magnons are from linear spin-wave theory without anisotropy. The long waves' speed in the slowest direction couldn't be settled."]}, "run_times": {"this_property": ["r²SCAN+U single point, 9 runs (spin-polarised): from 6 s (12 atoms, 49 k-points) to 27 s (24 atoms, 20 k-points) on 4 vCPUs (AMD EPYC), summing to 2.4 min.", "r²SCAN+U single point, 4 runs (24 atoms, 36 k-points, spin-polarised): 11 to 20 s each on 16 vCPUs (Intel Xeon), summing to 60 s.", "UppASD, classical Heisenberg Monte Carlo temperature scan with the model's ground state and spin waves (4 spins and 26 couplings per cell, supercells of some thousands of spins): 46 s on 16 vCPUs (AMD EPYC).", "Together these used 38 vCPU-minutes."]}}